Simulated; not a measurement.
{"formula": "Ti2CS", "space_group": "P6_3/mmc", "property": "Bader charges", "method": {"name": "r²SCAN, with Bader's analysis of the density", "program": "our DFT code", "known_error": "In our tests on over 100 crystals, our DFT code's and VASP's mean charges of an element differed by 0.01 e in the median, and by about 0.3 e at most, in perchlorates, where our DFT code's match a calculation with all the electrons."}, "notes": ["A Bader charge is not an oxidation state: in a salt it's usually smaller, and in an alloy it also counts how the atoms share the space.", "Our own script averages the atoms' charges, and gives any maximum of the density on a bond between two like atoms of a non-metal or metalloid to those atoms.", "Electrons between the atoms, as in an electride, count as an atom's unless the density has a maximum there."], "values": {"mean_charges_e": {"Ti": 1.66, "C": -2.03, "S": -1.29}, "mean_basin_volumes_Å3": {"Ti": 8.7, "C": 13.5, "S": 19.0}}, "structure": {"cell": {"a": 3.203, "c": 11.222}, "sites": [["Ti", "4f", "1/3", "2/3", 0.599], ["C", "2a", 0, 0, 0], ["S", "2c", "1/3", "2/3", 0.25]], "relaxed_in": "r²SCAN", "starting_structure": "a measured one from the Crystallography Open Database"}, "ground_state": {"method": "r²SCAN", "program": "our DFT code", "energy_above_hull_meV_per_atom": 0, "magnetic_order": "none"}, "run_times": {"this_property": ["Our DFT code, r²SCAN single point with Bader charges (8 atoms, 1,125 k-points): 7 s on 4 vCPUs (AMD EPYC)."]}}